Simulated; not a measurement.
{"formula": "MgPtCl6", "space_group": "C2/m", "property": "band gap", "method": {"name": "HSE06, without phonons or spin–orbit coupling, but for the values that name the coupling", "program": "dft", "known_error": "We have no test on such crystals, and in our tests on nine compounds of Pd, Pt or Ir without moments, none an oxide, fluoride or chloride, HSE06 missed the measured gap by 0.3 eV on average, either way."}, "notes": ["HSE06's band edges were sought on its k-mesh, at points where the ground state's bands lie at or near their edges, and where its own levels pointed to a narrower gap. So a place that symmetry doesn't fix is usually taken from those bands, and is only rough.", "The change that spin–orbit coupling makes to the gap is from HSE06 made self-consistent with it.", "Coordinates of k are in the reciprocal axes of the conventional cell."], "structure": {"cell": {"a": 6.069, "b": 10.553, "c": 6.051, "beta": 109.3}, "sites": [["Mg", "2a", 0, 0, 0], ["Pt", "2d", 0, 0.5, 0.5], ["Cl", "4i", 0.2629, 0, 0.7331], ["Cl", "8j", 0.2365, 0.3456, 0.7413]], "relaxed_in": "r²SCAN+rVV10", "starting_structure": "a calculated one from the Alexandria database"}, "values": {"band_gap_eV": 2.49, "gap_type": "indirect", "valence_top_at": "zone-boundary point k = (0.5, 0.5, −0.5)", "conduction_bottom_at": "near k = (0.34, 0, −0.32)", "least_direct_gap_eV": 2.54, "least_direct_gap_at": "near k = (0.44, 0, −0.44)", "band_gap_with_spin_orbit_eV": 2.55, "least_direct_gap_with_spin_orbit_eV": 2.6}, "ground_state": {"method": "r²SCAN+rVV10", "program": "dft", "energy_above_hull_meV_per_atom": 42, "band_gap_eV": 1.43, "band_gap_with_spin_orbit_eV": 1.49, "magnetic_order": "none"}, "run_times": {"this_property": ["HSE06 single point with band energies, 2 runs (8 atoms): 16 s (3×3×3 k-mesh, bands at 4 k-points) and 26 s (100 k-points, bands at 7 k-points) on 16 vCPUs (Intel Xeon).", "HSE06+SOC single point with band energies (8 atoms, 3×3×3 k-mesh, bands at 4 k-points): 1.7 min on 16 vCPUs (Intel Xeon).", "Together these used 38 vCPU-minutes."]}}